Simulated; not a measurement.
{"formula": "BaPt(SO4)2", "space_group": "C2/m", "property": "band gap", "method": {"name": "HSE06, without phonons or spin–orbit coupling, but for the values that name the coupling", "program": "dft", "known_error": "We have no test on such crystals, and in our tests on nine compounds of Pd, Pt or Ir without moments, none an oxide, fluoride or chloride, HSE06 missed the measured gap by 0.3 eV on average, either way."}, "notes": ["If this gap lies between the filled and the empty d levels of Pt, excitations within that shell can absorb light far below it.", "HSE06's band edges were sought on its k-mesh, at points where the ground state's bands lie at or near their edges, and where its own levels pointed to a narrower gap. So a place that symmetry doesn't fix is usually taken from those bands, and is only rough.", "The change that spin–orbit coupling makes to the gap is from HSE06 made self-consistent with it.", "Coordinates of k are in the reciprocal axes of the conventional cell."], "structure": {"cell": {"a": 10.57, "b": 5.048, "c": 8.212, "beta": 119.53}, "sites": [["Ba", "2a", 0, 0, 0], ["Pt", "2c", 0, 0, 0.5], ["S", "4i", 0.406, 0, 0.23], ["O", "4i", 0.2853, 0, 0.2657], ["O", "4i", 0.3672, 0, 0.032], ["O", "8j", 0.0027, 0.2592, 0.3145]], "relaxed_in": "r²SCAN", "starting_structure": "a calculated one from the Alexandria database"}, "values": {"band_gap_eV": 3.8, "gap_type": "direct", "valence_top_at": "near k = (0.08, 0.49, 0.46)", "conduction_bottom_at": "near k = (0.08, 0.49, 0.46)", "least_direct_gap_eV": 3.8, "band_gap_with_spin_orbit_eV": 3.75, "least_direct_gap_with_spin_orbit_eV": 3.75}, "ground_state": {"method": "r²SCAN", "program": "dft", "energy_above_hull_meV_per_atom": 30, "band_gap_eV": 2.28, "band_gap_with_spin_orbit_eV": 2.22, "magnetic_order": "none"}, "notes_on_the_results": {"notes": ["The valence bands are as high at the zone-boundary point k = (0.5, 0.5, −0.5), to within 0.01 eV."]}, "run_times": {"this_property": ["HSE06 single point with band energies, 2 runs (12 atoms): 11 s (24 k-points, bands at 1 k-point) and 26 s (60 k-points, bands at 6 k-points) on 16 vCPUs (AMD EPYC).", "HSE06+SOC single point with band energies (12 atoms, 24 k-points, bands at 1 k-point): 69 s on 16 vCPUs (AMD EPYC).", "Together these used 28 vCPU-minutes."]}}